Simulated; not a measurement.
{"formula": "Cr2FeRh9", "space_group": "P4/mmm", "property": "magnetocrystalline anisotropy and orbital moments", "method": {"name": "r²SCAN with spin–orbit coupling, in the projected form, by second variation, summed by tetrahedra", "program": "dft", "known_error": "On 20 ferromagnetic metals in our tests, given their measured structures and orders, it had the measured easy direction for 16 and the anisotropy constant within a factor of two for 10, but another order can reverse its sign. r²SCAN has no unique form for spins that can tilt. On 60 random magnets with small cells, in the DFT code but with smearing, older PAW data and coarser k-meshes, the spin–orbit part in its multicollinear form, which we trust less, differed from the projected form's by a median of 21%, and had the other sign for 6. In the projected form, second variation came within 10% of self-consistent runs for 56 of the 58 of those that had both."}, "notes": ["In the calculated order, spins are opposed in all of the Cr–Fe pairs at 3.79 Å and in none of the Cr–Cr pairs at 5.35 Å. The real crystal's pattern can be another.", "The anisotropy is for 0 K, and includes the dipolar energy. We haven't tested the orbital moments against measurements.", "An element's sites are numbered as they come in the structure.", "The remaining notes are on the crystal's structure and ground state.", "r²SCAN puts the magnetic metals Cr, Fe and Co too low in energy beside many of their compounds, so one that has been made can seem unstable, most of all where that element is among its competing phases.", "r²SCAN can give a metal moments that are too large, or that the real one lacks, and can choose the wrong order."], "values": {"anisotropy_constant_MJ_per_m3": -0.52, "anisotropy_energy_meV_per_magnetic_atom": -0.18, "easy_plane_at_right_angles_to": "c", "direction_is_clear_of_the_k_point_error": true, "orbital_moments_μB": {"spins along c": {"Cr": 0.008, "Fe": 0.061, "Rh1": 0.021, "Rh2": 0.038, "Rh3": 0.037, "Rh4": 0.028}, "spins along a": {"Cr": 0.004, "Fe": 0.063, "Rh1": 0.018, "Rh2": 0.039, "Rh3": 0.032, "Rh4": 0.026}}}, "structure": {"cell": {"a": 3.782, "c": 11.356}, "sites": [["Cr", "2g", 0, 0, 0.3339], ["Fe", "1a", 0, 0, 0], ["Rh", "1c", 0.5, 0.5, 0], ["Rh", "2e", 0, 0.5, 0.5], ["Rh", "2h", 0.5, 0.5, 0.3331], ["Rh", "4i", 0, 0.5, 0.1663]], "relaxed_in": "r²SCAN", "starting_structure": "a calculated one from the Alexandria database"}, "ground_state": {"method": "r²SCAN", "program": "dft", "energy_above_hull_meV_per_atom": 8, "magnetic_order": "ferrimagnetic"}, "notes_on_the_results": {"notes": ["Spin–orbit coupling is added to the collinear state by second variation. In r²SCAN the spin moments within atomic spheres are Cr −2.77, Fe 3.32, Rh1 0.35, Rh2 0.34, Rh3 0.28, Rh4 0.32 μB. The magnetic atoms are taken to be those of Cr and Fe.", "The spins lie in the plane at right angles to c. Along c they cost 0.177 meV per magnetic atom more, so K = −0.52 MJ/m³, to within about 0.04 from the k-points and how they are summed.", "In meV per magnetic atom, the energy along a less that along c is made of −0.130 from spin–orbit coupling in second variation with smearing, +0.011 from removing the smearing and −0.058 from the dipolar fields between the atoms (without a sample's shape). Half the change in each element's spin–orbit energy is Cr −0.044, Fe +0.001, Rh −0.077. That splits what two elements cause together equally between them, and would add up to the first part if second order were exact.", "Orbital moments are means over a site's atoms, projected on orthogonalised (Löwdin) atomic orbitals, in second variation, and positive where parallel to the atom's spin.", "The dipolar part is summed over the spin density of the run without spin–orbit coupling. It leaves out each atom's field on itself, taking an atom to be all the points that lie nearest to it. With touching spheres as the atoms, it would be −0.059 meV per magnetic atom, in place of −0.058.", "In its projected form, r²SCAN sees the spin density only along the direction that is being tested, so a tilt of the spins away from that direction has no exchange field.", "The finest k-mesh has 7,776 points. The directions' energies are summed on it by tetrahedra, which have no smearing but converge more slowly with the k-mesh. The density, the spin and orbital moments and the elements' shares have a Gaussian smearing of 0.1 eV. The PAW data and the cutoff, of 561 eV, are the defaults of the DFT code."]}, "run_times": {"this_property": ["r²SCAN single point (12 atoms, 288 k-points, spin-polarised): 89 s on 4 vCPUs (Intel Xeon).", "NumPy and SciPy, dipolar sum over the spin density: 17 s on 4 vCPUs (Intel Xeon).", "r²SCAN single point with force-theorem magnetic anisotropy, continued from the converged state, 2 runs (12 atoms, 288 k-points, spin-polarised): 17 min (2,304-point k-mesh for the non-self-consistent bands) and 43 min (7,776-point k-mesh for the non-self-consistent bands) on 4 vCPUs (Intel Xeon).", "Together these used 4.1 vCPU-hours."]}}